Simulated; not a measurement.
{"material": "amorphous Al₄₀Hf₃₀Si₃₀ oxide", "nominal_atomic_percent": {"Al": 14.29, "Hf": 10.71, "O": 64.29, "Si": 10.71}, "how_its_cells_were_made": "The learned potential PET-MAD-S 1.6 cooled 6 melts of about 98 atoms (starting temperature 4100 to 4500 K) at 90 to 99 K/ps, with its pressure corrected to DFT's, to 45% of their starting temperature, and then to 300 K in a few ps. VASP, in r²SCAN+rVV10 without spin, then relaxed each glass's atoms and volume at 0 K. Springs kept the hot anions from pairing. So fast a quench leaves more disorder than a real glass has, and the composition may really crystallise or unmix.", "cell": "Number 6 of 6. One cell's values scatter about the glass's.", "atoms_in_the_cell": {"Al": 14, "Hf": 10, "O": 63, "Si": 11}, "structure": {"method": "A learned potential's quench, last relaxed in r²SCAN+rVV10 by our DFT code.", "cubic_cell_side_angstrom": 10.871, "positions_angstrom": {"Al": [[0.58, 4.38, 6.23], [9.34, 1.17, 2.64], [4.63, 4.48, 7.9], [10.12, 4.18, 3.43], [2.3, 0.29, 9.62], [1.76, 4.22, 1.56], [3.85, 2.96, 10.06], [7.51, 1.24, 5.88], [7.48, 0.68, 9.15], [2.32, 6.53, 6.77], [7.71, 5.41, 1.97], [2.23, 9.96, 6.7], [1.97, 5.27, 9.77], [5.03, 9.97, 10.39]], "Hf": [[1.07, 1.22, 4.24], [0.92, 8.26, 8.78], [6.29, 1.99, 1.25], [0.34, 6.77, 0.99], [6.92, 4.04, 9.94], [1.65, 9.64, 1.24], [8.06, 4.75, 5.46], [7.32, 9.83, 1.89], [5.08, 1.41, 7.68], [3.27, 3.5, 5.0]], "O": [[1.3, 10.66, 5.47], [2.21, 5.65, 0.65], [4.64, 4.62, 4.06], [10.17, 8.26, 7.73], [5.42, 3.1, 8.8], [6.29, 6.43, 5.04], [6.44, 4.88, 6.97], [9.1, 0.1, 9.39], [5.72, 8.85, 2.39], [5.79, 10.82, 9.01], [0.16, 3.81, 7.82], [8.33, 9.23, 3.43], [0.36, 8.35, 2.08], [7.27, 2.0, 10.31], [10.08, 8.51, 5.18], [0.46, 6.37, 6.34], [4.17, 7.21, 3.78], [10.21, 0.05, 3.76], [8.73, 4.17, 9.16], [4.49, 1.56, 2.12], [5.32, 8.27, 10.07], [8.09, 8.86, 0.38], [1.88, 6.49, 8.55], [1.27, 2.81, 5.39], [5.45, 5.58, 9.3], [7.52, 6.69, 9.89], [10.38, 2.49, 3.09], [10.44, 2.32, 9.99], [3.32, 10.28, 10.74], [0.34, 5.0, 2.3], [3.42, 1.51, 9.1], [4.41, 9.76, 4.45], [8.48, 10.7, 5.63], [2.27, 4.97, 5.9], [8.73, 6.44, 6.33], [6.24, 7.52, 7.67], [2.52, 2.77, 0.57], [3.07, 9.04, 2.35], [4.23, 3.11, 6.68], [10.16, 7.5, 10.19], [2.44, 3.24, 2.92], [5.13, 3.36, 0.32], [3.76, 0.02, 6.68], [1.58, 8.15, 10.73], [8.47, 4.87, 3.42], [9.56, 0.55, 1.05], [7.88, 2.82, 5.33], [7.17, 1.43, 7.59], [0.31, 4.77, 10.22], [4.23, 6.06, 6.92], [8.96, 6.45, 1.19], [6.05, 0.03, 0.66], [1.88, 0.75, 2.29], [0.78, 0.13, 10.58], [3.17, 4.25, 9.07], [3.32, 1.4, 4.51], [6.2, 6.07, 2.42], [2.28, 8.26, 6.86], [10.09, 4.4, 5.16], [1.65, 10.17, 8.35], [7.46, 3.97, 1.03], [7.57, 1.05, 2.63], [5.74, 0.97, 5.56]], "Si": [[9.29, 9.78, 4.6], [2.96, 1.94, 1.98], [4.33, 0.3, 5.15], [10.3, 3.77, 9.24], [8.65, 7.45, 10.78], [6.05, 7.11, 9.26], [10.12, 0.79, 10.43], [5.83, 6.35, 6.62], [4.36, 8.71, 3.2], [10.04, 7.38, 6.37], [5.3, 6.04, 3.73]]}}, "density": {"method": "The volume that VASP's r²SCAN+rVV10 gave after the learned potential's quench.", "known_error": "It was 4% from the measured density (root mean square) in 45 oxide glasses and dense films.", "g_per_cm3": 4.5}, "thermal_conductivity": {"method": "Calculated by the harmonic theory of Allen and Feldman, in r²SCAN+rVV10 without spin, by our plane-wave PAW DFT code. That relaxed the cell's atoms again at its volume, to 0.003 eV/Å, and found its force constants by perturbation theory, at 500 eV and Γ. They were interpolated to 4×4×4 wavevectors, with the long-ranged forces of the Born charges. A mode's diffusivity sums its couplings to the others by the heat flux, and we gave that sum's delta function a Gaussian's standard deviation of 1.4 meV, which is four spacings of the lower half of the modes. The modes have Bose–Einstein statistics, and the structure is frozen at every temperature. Anharmonicity, the long free paths of sound waves, any electrons' heat and a film's interfaces are left out.", "known_error": "It usually reads low, and it failed its check on films. For about 55 bulk oxide glasses at room temperature, it gave a median 0.8 of the measured value, and 0.65 to 1.1 for eight in ten. About a quarter of those were measured as diffusivities, which we multiplied by our own heat capacities. For 19 oxide and nitride films the median was 0.8 too, but that range was 0.5 to 1.6, and it predicted the changes between one laboratory's films no better than assuming none. In–Zn and In–Ga–Zn oxides read 0.45 to 0.75, and no oxide of Hf or Zr could be checked. Other temperatures are nearly unchecked, and the cold values can be much lower still, as Si₃N₄'s was at 100 K.", "at_300_k_w_per_m_k": 0.745, "along_x_y_and_z_at_300_k_w_per_m_k": [0.713, 0.771, 0.752], "by_temperature_w_per_m_k": {"100 K": 0.352, "150 K": 0.497, "200 K": 0.605, "250 K": 0.685, "300 K": 0.745, "400 K": 0.826, "500 K": 0.875, "600 K": 0.907}}, "dielectric_response": {"method": "Perturbation theory in r²SCAN+rVV10 by our DFT code, on a shifted 2×2×2 mesh, with the ions' part from the harmonic modes at Γ. One soft mode can dominate that part in a cell.", "known_error": "These weren't themselves checked against measurements. In 356 oxide cells both constants were a median 2% above those of a method in VASP, whose static constant erred by about 25% against measured oxides. That one was 1.6 to 1.8 times too high for five of nine films with much La or Zr, and only 0.4 to 0.6 of the four highest measured constants, those of Nb₂O₅, SrTa₂O₆, LaLuO₃ and a bismuth borate.", "electronic_dielectric_constant": 2.86, "static_dielectric_constant": 7.45, "mean_born_charges_e": {"Al": 2.78, "Hf": 4.37, "O": -1.9, "Si": 3.38}}, "run_times": ["r²SCAN+rVV10 relaxation, perturbation theory with a field and Allen–Feldman sums in our DFT code (98 atoms): 383 s on 16 vCPUs (AMD EPYC)."]}